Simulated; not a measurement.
{"material": "amorphous Ti₆₂Nb₂₃Sc₁₀Zr₅ oxide", "nominal_atomic_percent": {"Nb": 7.5, "O": 67.37, "Sc": 3.26, "Ti": 20.23, "Zr": 1.63}, "how_its_cells_were_made": "The learned potential PET-MAD-S 1.6 cooled 6 melts of about 99 atoms (starting temperature 2800 to 3400 K) at 63 to 74 K/ps, with its pressure corrected to DFT's, to 45% of their starting temperature, and then to 300 K in a few ps. VASP, in r²SCAN+rVV10 without spin, then relaxed each glass's atoms and volume at 0 K. Springs kept the hot anions from pairing. So fast a quench leaves more disorder than a real glass has, and the composition may really crystallise or unmix.", "cell": "Number 2 of 6. One cell's values scatter about the glass's.", "atoms_in_the_cell": {"Nb": 8, "O": 68, "Sc": 4, "Ti": 20, "Zr": 1}, "structure": {"method": "A learned potential's quench, last relaxed in r²SCAN+rVV10 by our DFT code.", "cubic_cell_side_angstrom": 10.682, "positions_angstrom": {"Nb": [[6.52, 0.39, 4.81], [3.74, 1.26, 7.04], [5.17, 3.99, 6.58], [9.47, 5.33, 2.34], [2.6, 6.63, 5.93], [5.08, 7.01, 8.6], [0.41, 1.64, 8.45], [1.42, 9.49, 10.66]], "O": [[3.83, 10.62, 8.33], [2.12, 6.16, 3.98], [10.35, 9.21, 0.9], [8.84, 5.22, 6.14], [5.36, 5.26, 8.02], [9.72, 2.78, 5.17], [7.31, 7.32, 4.77], [7.23, 3.03, 6.92], [2.1, 3.33, 1.59], [10.5, 9.48, 3.63], [3.77, 7.38, 7.35], [6.27, 1.01, 9.64], [4.73, 2.65, 8.01], [7.19, 2.11, 4.36], [1.94, 1.94, 7.46], [5.75, 9.43, 3.86], [1.06, 2.34, 10.21], [1.87, 3.3, 4.44], [7.66, 8.38, 2.54], [9.98, 2.0, 2.27], [7.11, 3.57, 9.56], [1.86, 4.97, 9.65], [10.36, 3.51, 8.6], [9.12, 5.99, 9.12], [0.28, 5.83, 0.69], [7.66, 10.35, 7.67], [8.23, 10.05, 5.08], [9.01, 1.49, 10.1], [8.01, 8.76, 10.43], [3.87, 6.84, 10.14], [1.92, 7.97, 1.38], [2.89, 9.4, 3.29], [1.02, 6.17, 6.83], [5.58, 0.44, 6.34], [0.36, 10.33, 6.26], [5.7, 10.22, 1.08], [1.17, 0.39, 1.14], [4.1, 3.72, 3.25], [4.65, 7.93, 2.05], [6.33, 6.25, 10.29], [9.73, 6.84, 3.37], [9.65, 8.1, 5.84], [2.89, 0.4, 5.47], [4.03, 1.73, 10.44], [3.37, 0.98, 2.16], [8.2, 4.33, 3.25], [4.31, 2.55, 5.6], [1.03, 0.96, 3.7], [6.74, 2.53, 1.35], [3.1, 5.83, 1.68], [1.98, 8.35, 5.42], [4.32, 7.17, 4.5], [1.03, 7.78, 9.72], [0.9, 10.59, 9.19], [3.64, 5.02, 6.11], [8.49, 6.31, 0.94], [3.27, 9.87, 0.18], [8.48, 0.24, 1.83], [9.33, 8.51, 8.21], [6.28, 4.47, 5.07], [9.54, 1.13, 7.51], [4.9, 4.24, 0.51], [6.86, 7.41, 7.77], [5.58, 8.93, 9.3], [0.32, 4.4, 2.94], [9.2, 3.95, 0.57], [5.14, 0.97, 3.55], [5.95, 5.77, 2.51]], "Sc": [[7.76, 1.72, 8.42], [9.75, 7.56, 10.5], [6.13, 3.67, 3.14], [3.24, 1.84, 4.0]], "Ti": [[7.89, 5.19, 10.19], [5.66, 2.75, 10.46], [4.77, 10.54, 9.92], [7.41, 9.57, 1.27], [2.46, 4.5, 3.06], [5.85, 7.42, 3.66], [4.96, 6.0, 0.96], [1.41, 10.0, 4.85], [10.42, 0.03, 2.3], [9.33, 9.86, 6.72], [7.41, 8.87, 8.65], [2.01, 6.44, 0.09], [2.96, 7.58, 2.89], [4.47, 10.12, 2.56], [2.49, 1.8, 0.81], [0.37, 4.08, 10.17], [8.1, 3.69, 5.46], [8.76, 8.21, 4.17], [8.58, 2.13, 0.99], [0.2, 2.68, 3.85]], "Zr": [[9.77, 6.57, 7.16]]}}, "density": {"method": "The volume that VASP's r²SCAN+rVV10 gave after the learned potential's quench.", "known_error": "It was 4% from the measured density (root mean square) in 45 oxide glasses and dense films.", "g_per_cm3": 4.17}, "thermal_conductivity": {"method": "Calculated by the harmonic theory of Allen and Feldman, in r²SCAN+rVV10 without spin, by our plane-wave PAW DFT code. That relaxed the cell's atoms again at its volume, to 0.003 eV/Å, and found its force constants by perturbation theory, at 500 eV and Γ. They were interpolated to 4×4×4 wavevectors, with the long-ranged forces of the Born charges. A mode's diffusivity sums its couplings to the others by the heat flux, and we gave that sum's delta function a Gaussian's standard deviation of 1.2 meV, which is four spacings of the lower half of the modes. The modes have Bose–Einstein statistics, and the structure is frozen at every temperature. Anharmonicity, the long free paths of sound waves, any electrons' heat and a film's interfaces are left out.", "known_error": "It usually reads low, and it failed its check on films. For about 55 bulk oxide glasses at room temperature, it gave a median 0.8 of the measured value, and 0.65 to 1.1 for eight in ten. About a quarter of those were measured as diffusivities, which we multiplied by our own heat capacities. For 19 oxide and nitride films the median was 0.8 too, but that range was 0.5 to 1.6, and it predicted the changes between one laboratory's films no better than assuming none. In–Zn and In–Ga–Zn oxides read 0.45 to 0.75, and no oxide of Hf or Zr could be checked. Other temperatures are nearly unchecked, and the cold values can be much lower still, as Si₃N₄'s was at 100 K.", "at_300_k_w_per_m_k": 1.05, "along_x_y_and_z_at_300_k_w_per_m_k": [1.13, 1.1, 0.93], "by_temperature_w_per_m_k": {"100 K": 0.471, "150 K": 0.691, "200 K": 0.851, "250 K": 0.967, "300 K": 1.05, "400 K": 1.16, "500 K": 1.22, "600 K": 1.25}}, "dielectric_response": {"method": "Perturbation theory in r²SCAN+rVV10 by our DFT code, on a shifted 2×2×2 mesh, with the ions' part from the harmonic modes at Γ. One soft mode can dominate that part in a cell.", "known_error": "These weren't themselves checked against measurements. In 356 oxide cells both constants were a median 2% above those of a method in VASP, whose static constant erred by about 25% against measured oxides. That one was 1.6 to 1.8 times too high for five of nine films with much La or Zr, and only 0.4 to 0.6 of the four highest measured constants, those of Nb₂O₅, SrTa₂O₆, LaLuO₃ and a bismuth borate.", "electronic_dielectric_constant": 5.18, "static_dielectric_constant": 28.9, "mean_born_charges_e": {"Nb": 6.64, "O": -2.64, "Sc": 4.23, "Ti": 5.17, "Zr": 5.82}}, "run_times": ["r²SCAN+rVV10 relaxation, perturbation theory with a field and Allen–Feldman sums in our DFT code (101 atoms): 577 s on 16 vCPUs (AMD EPYC)."]}